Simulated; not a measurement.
{"formula": "Na2Si2Se5", "space_group": "Cmcm", "property": "band gap", "method": {"name": "HSE06, without phonons or spin–orbit coupling, but for the values that name the coupling", "program": "dft", "known_error": "In our tests on 150 semiconductors to which it gave 1 to 4 eV, HSE06 missed the measured gap by 0.3 eV on average, and was up to about 1 eV too narrow in ionic ones."}, "notes": ["HSE06's band edges were sought on its k-mesh, at points where the ground state's bands lie at or near their edges, and where its own levels pointed to a narrower gap. So a place that symmetry doesn't fix is usually taken from those bands, and is only rough.", "Coordinates of k are in the reciprocal axes of the conventional cell."], "structure": {"cell": {"a": 13.348, "b": 13.064, "c": 10.853}, "sites": [["Na", "8e", 0.1506, 0, 0], ["Na", "8g", 0.1705, 0.2453, 0.25], ["Si", "8f", 0, 0.2529, 0.5816], ["Si", "8g", 0.1352, 0.5478, 0.25], ["Se", "4c", 0, 0.4422, 0.25], ["Se", "4c", 0, 0.8511, 0.25], ["Se", "8f", 0, 0.1548, 0.0842], ["Se", "8g", 0.2282, 0.9535, 0.25], ["Se", "16h", 0.1426, 0.3516, 0.5762]], "relaxed_in": "r²SCAN+rVV10", "starting_structure": "a calculated one from the Materials Project"}, "values": {"band_gap_eV": 3.49, "gap_type": "indirect", "valence_top_at": "near k = (0, 0.67, 0)", "conduction_bottom_at": "zone-boundary point k = (1, 0, 0)", "least_direct_gap_eV": 3.55, "least_direct_gap_at": "near k = (0, 0.87, 0)", "band_gap_with_spin_orbit_eV": 3.46}, "ground_state": {"method": "r²SCAN+rVV10", "program": "dft", "energy_above_hull_meV_per_atom": 0, "band_gap_eV": 2.95, "magnetic_order": "none"}, "notes_on_the_results": {"notes": ["At their nearest, the two edges' k-points lie 0.16 Å⁻¹ apart.", "The gap with spin–orbit coupling is HSE06's, less the 0.03 eV that the coupling takes from the gap in r²SCAN on this structure."]}, "run_times": {"this_property": ["HSE06 single point with band energies (36 atoms, 8 k-points, bands at 5 k-points): 56 s on 32 vCPUs (AMD EPYC).", "r²SCAN single point (36 atoms, 16 k-points): 27 s on 4 vCPUs (AMD EPYC).", "r²SCAN single point (36 atoms, 48 k-points): 15 s on 16 vCPUs (AMD EPYC).", "r²SCAN single point with band energies, 3 runs (36 atoms, 16 k-points): from 21 s (bands at 16 k-points) to 32 s (bands at 36 k-points) on 16 vCPUs (AMD EPYC), summing to 83 s.", "r²SCAN+SOC single point with band energies (36 atoms, 16 k-points, with a search for the band edges over many further k-points): 73 s on 16 vCPUs (AMD EPYC).", "Together these used 77 vCPU-minutes.", "Of these, the runs added for a study of the band edges with spin–orbit coupling (methods run: r²SCAN, r²SCAN+SOC) used 47 vCPU-minutes.", "A calculation may also rest on runs that weren't added for it."]}}